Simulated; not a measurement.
{"formula": "Y2Au4ZnAl3", "space_group": "P-4m2", "property": "relaxed structure and formation energy", "method": {"name": "r²SCAN", "program": "our DFT code", "known_error": "On alloys and other crystals with few anions or none in our tests, it missed measured formation enthalpies by 0.05 eV per atom and volumes by 1.5% on average. Its competing phases and elements may have used any of our builds. Put on one zero, their energies agreed within 0.13 meV per atom in nine of ten, but about one magnetic run in fifty ended in another state."}, "notes": ["A learned potential took the relaxation's first steps, and DFT finished it. No distortion of lower symmetry was looked for, except any that an order of spins or orbitals brings, so the crystal may be unstable against one.", "The values with spin–orbit coupling rest on a further run, with no atom moved. All the others leave it out. In our tests on six compounds, our DFT code and VASP differed by 0.01 eV per atom on average in the coupling's effect on the formation energy.", "The hull is built from a list of measured and predicted phases of these elements, in the same method. Most of those were relaxed by a learned potential and then loosely by DFT, which in a few left the potential's cell as it was.", "In our tests the cohesive energies of 22 transition metals missed by 0.4 eV per atom on average, and a compound carries its elements' errors in proportion.", "The states at the Fermi level are averaged over about 0.1 eV.", "A label such as Au1 counts that element's sites, in the structure's order.", "The formation energy is relative to hcp Y (ferromagnetic in r²SCAN, unlike the real metal; the moments lower that metal by about 40 meV per Y atom), fcc Au, hcp Zn and fcc Al.", "Our list of phases has no other structure of this formula, so none was compared."], "values": {"formation_energy_eV_per_atom": -0.724, "energy_above_hull_meV_per_atom": 19, "cohesive_energy_eV_per_atom": 4.14, "band_gap_eV": 0.0, "states_at_fermi_level_per_eV_per_atom": 0.45, "unenhanced_sommerfeld_coefficient_mJ_per_K2_per_mol_of_atoms": 1.07, "density_g_per_cm3": 9.49, "volume_Å3_per_atom": 19.45, "magnetic_order": "none", "formation_energy_with_spin_orbit_eV_per_atom": -0.757, "band_gap_with_spin_orbit_eV": 0.0, "states_at_fermi_level_with_spin_orbit_per_eV_per_atom": 0.44, "dimensions_of_bonding": 3, "is_polar": false, "nearest_neighbours_Å": {"Au–Al": 2.44, "Au–Zn": 2.58, "Y–Au": 3.27}, "neighbours": {"Y": "8 Au (4 at 3.27 and 4 at 3.41 Å), 6 Al (4 at 3.30 and 2 at 3.36 Å) and 2 Zn at 3.36 Å", "Au1 and Au2": "4 Al at 2.56 Å, 4 Au at 3.05 Å and 4 Y at 3.41 Å [distorted cuboctahedron]", "Au3": "3 Al (1 at 2.44 and 2 at 2.58 Å), 2 Zn at 2.58 Å and 4 Y at 3.27 Å", "Zn": "4 Au at 2.58 Å, 4 Al at 3.05 Å and 4 Y at 3.36 Å [distorted cuboctahedron]", "Al1": "4 Au at 2.58 Å, 4 Zn at 3.05 Å and 4 Y at 3.36 Å [distorted cuboctahedron]", "Al2": "5 Au (1 at 2.44 and 4 at 2.56 Å) and 4 Y at 3.30 Å"}, "lowest_mixture_of_other_formulas": [{"formula": "YAu2Al2", "space_group": "P4/nmm", "share_of_atoms": 0.75, "formation_energy_eV_per_atom": -0.786, "structure_is_by_analogy": true}, {"formula": "YAu2Zn3", "space_group": "P6/mmm", "share_of_atoms": 0.2, "formation_energy_eV_per_atom": -0.538, "structure_is_from": "OQMD"}, {"formula": "YAu2", "space_group": "I4/mmm", "share_of_atoms": 0.05, "formation_energy_eV_per_atom": -0.919, "structure_is_from": "the Materials Project"}], "energy_above_that_mixture_meV_per_atom": 19}, "structure": {"cell": {"a": 4.313, "c": 10.455}, "sites": [["Y", "2g", 0, 0.5, 0.2532], ["Au", "1a", 0, 0, 0], ["Au", "1b", 0.5, 0.5, 0], ["Au", "2g", 0, 0.5, 0.6352], ["Zn", "1c", 0.5, 0.5, 0.5], ["Al", "1d", 0, 0, 0.5], ["Al", "2g", 0, 0.5, 0.8685]], "relaxed_in": "r²SCAN", "before_relaxation": {"source": "a calculated one from the Alexandria database", "space_group": "P-4m2", "cell": {"a": 4.343, "c": 10.556}, "sites": [["Y", "2g", 0, 0.5, 0.2525], ["Au", "1a", 0, 0, 0], ["Au", "1b", 0.5, 0.5, 0], ["Au", "2g", 0, 0.5, 0.6362], ["Zn", "1c", 0.5, 0.5, 0.5], ["Al", "1d", 0, 0, 0.5], ["Al", "2g", 0, 0.5, 0.8689]]}}, "notes_on_the_results": {"notes": ["No lower state came from starting with parallel or opposed spins."]}, "run_times": {"relaxation_and_ground_state": ["The learned potential PET-MAD, first guess at the structure, which DFT may not use (10 atoms): 12 s on 4 vCPUs (Intel Xeon).", "Our DFT code, r²SCAN single point, 8 runs (10 atoms): from 12 s (192 k-points, light settings) to 31 s (192 k-points, spin-polarised, light settings) on 4 vCPUs (AMD EPYC), summing to 2.6 min.", "Our DFT code, r²SCAN single point, 4 runs (20 atoms, spin-polarised, light settings): from 18 s (98 k-points) to 25 s (96 k-points) on 16 vCPUs (AMD EPYC), summing to 83 s.", "Our DFT code, r²SCAN relaxation (10 atoms, 196 k-points, 4 steps): 21 s on 4 vCPUs (AMD EPYC).", "Our DFT code, r²SCAN single point with band energies (10 atoms, 256 k-points, bands at 115 k-points): 12 s on 16 vCPUs (AMD EPYC).", "Our DFT code, r²SCAN single point with density of states (10 atoms, 147 k-points, 1,176-point k-mesh for the density of states): 14 s on 16 vCPUs (AMD EPYC).", "Our DFT code, r²SCAN+SOC single point with density of states (10 atoms, 147 k-points, 1,176-point k-mesh for the density of states): 29 s on 16 vCPUs (AMD EPYC).", "Together these used 49 vCPU-minutes."]}}